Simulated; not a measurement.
{"formula": "Rb2LiBP2", "space_group": "C2/m", "property": "Bader charges", "method": {"name": "r²SCAN+rVV10, with Bader's analysis of the density", "program": "our DFT code", "known_error": "In our tests on over 100 crystals, our DFT code's and VASP's mean charges of an element differed by 0.01 e in the median, and by about 0.3 e at most, in perchlorates, where our DFT code's match a calculation with all the electrons."}, "notes": ["Sites are numbered by element in the order of the structure's list, and are given only where an element's atoms differ by 0.05 e or more.", "A Bader charge is not an oxidation state: in a salt it's usually smaller, and in an alloy it also counts how the atoms share the space.", "Our own script averages the atoms' charges, and gives any maximum of the density on a bond between two like atoms of a non-metal or metalloid to those atoms.", "The remaining notes are on the crystal's structure and ground state.", "The gap in r²SCAN+rVV10 is typically 20 to 30% too narrow, by our tests."], "values": {"mean_charges_e": {"Rb": 0.77, "Li": 0.88, "B": -1.09, "P": -0.66}, "charges_of_unlike_sites_e": {"B1": -1.06, "B2": -1.12, "P1": -0.7, "P2": -0.62}, "mean_basin_volumes_Å3": {"Rb": 29.0, "Li": 4.3, "B": 18.4, "P": 38.1}}, "structure": {"cell": {"a": 12.043, "b": 5.008, "c": 11.839, "beta": 117.98}, "sites": [["Rb", "4i", 0.0854, 0, 0.3965], ["Rb", "4i", 0.3358, 0, 0.8243], ["Li", "4i", 0.3327, 0, 0.1218], ["B", "2a", 0, 0, 0], ["B", "2d", 0, 0.5, 0.5], ["P", "4i", 0.1009, 0, 0.9288], ["P", "4i", 0.3571, 0, 0.3556]], "relaxed_in": "r²SCAN+rVV10", "starting_structure": "a calculated one, made by putting other elements into a structure from the Materials Project or the Crystallography Open Database and relaxing it with the learned potential PET-OMat"}, "ground_state": {"method": "r²SCAN+rVV10", "program": "our DFT code", "energy_above_hull_meV_per_atom": 42, "magnetic_order": "none"}, "run_times": {"this_property": ["Our DFT code, r²SCAN+rVV10 single point with Bader charges (12 atoms, 128 k-points): 12 s on 16 vCPUs (Intel Xeon)."]}}